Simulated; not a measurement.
{"formula": "LaZn3As3", "space_group": "Pnma", "property": "point defect", "of": {"defect": "interstitial As"}, "method": {"name": "HSE06 supercell at one k-point, with the atoms held where r²SCAN left them after a search in PBEsol, and corrected for its size", "program": "VASP 6.6.1, with our DFT code for the band gap and the permittivities, our DFT code for the step to the valence-band top, and pydefect 0.10.1 for the correction", "known_error": "This sort of defect wasn't checked systematically, but donors' levels deeper than 0.1 eV were 0.3 eV from measured ones on average, and anion vacancies' 0.5 eV. Any check of this hybrid's levels against measurement, here or in the notes, used r²SCAN's step from the supercell's highest filled level to the valence-band top. None was repeated with the hybrid's own step, which is used here. That step is calculated in our DFT code, and is taken to be the same in VASP."}, "notes": ["Charges from +1 to −3 were calculated, in a supercell of 84 atoms whose images lie 11.6 Å apart. There, at one mean-value k-point, away from Γ, VASP relaxed 15 defect structures with PBEsol, and then, with r²SCAN, the best at each charge that the defect held. A relaxation stops, often at its first step in the second functional, once it is predicted to gain under 4 meV more in the first or 8 meV in the second, and that gain is counted. One that runs out of steps may have up to 50 meV left. The size correction (after Kumagai and Oba) uses a static permittivity of 23 to 32 by axis, from our DFT code's perturbation theory with r²SCAN. That functional gives this crystal a direct gap of only 0.50 eV, so the permittivity is a rough one, from a coarse k-mesh that avoids the points of high symmetry.", "Only its likeliest places were calculated, so a lower one may have been missed. Only the nearest neighbours are listed, so longer bonds may be left out."], "caution": "Some of these results are doubtful; see the notes after them.", "structure": {"cell": {"a": 12.613, "b": 4.1, "c": 11.563}, "sites": [["La", "4c", 0.1622, 0.25, 0.0602], ["Zn", "4c", 0.0511, 0.25, 0.7655], ["Zn", "4c", 0.2211, 0.25, 0.3485], ["Zn", "4c", 0.4339, 0.25, 0.9643], ["As", "4c", 0.138, 0.25, 0.5664], ["As", "4c", 0.3543, 0.25, 0.7634], ["As", "4c", 0.4139, 0.25, 0.382]], "relaxed_in": "r²SCAN", "starting_structure": "a measured one from the Crystallography Open Database"}, "values": {"host_band_gap_eV": 0.44, "stable_charges": [1, -1], "further_charges_may_be_stable": true, "transition_levels": [{"charges": "+1/-1", "above_valence_band_eV": 0.36, "below_conduction_band_eV": 0.08}]}, "ground_state": {"method": "r²SCAN", "program": "our DFT code", "energy_above_hull_meV_per_atom": 0, "magnetic_order": "none"}, "notes_on_the_results": {"notes": ["VASP then ran HSE06 on three of the defect's structures and on the perfect cell, with the atoms held. Those are the states that were stable in r²SCAN or might become so, and the hybrid hasn't tested any other charge. The valence-band top is the perfect cell's highest level, moved by HSE06's own step from its k-point to the true top, and the gap of 0.4 eV is HSE06's by our DFT code. The step from the perfect cell's highest filled level to the valence-band top is 0.22 eV, by two HSE06 runs in our DFT code on r²SCAN's structures: the perfect supercell at its one k-point, and the crystal's own cell on a k-mesh. Having only one k-point shifts that level, usually downwards through the exact exchange, and counting the step from it cancels that error.", "As the Fermi level rises through the gap, the defect's charge goes from +1 to −1. (+1/−1) lies 0.36 eV above the valence-band top and 0.08 eV below the conduction-band bottom. It takes more than one electron at once, but there the charge 0 lies 0.08 eV higher by a hydrogen-like estimate, so near that a negative U isn't shown.", "Counting from the valence-band top, the study from r²SCAN's energies, in the same gap, has (+1/−1) at 0.32 eV.", "At a charge of −1, it has 1 As at 2.37 Å and 3 Zn at 2.41 to 2.64 Å, and one As atom has moved 0.8 Å away from it. At a charge of +1, it has 2 As at 2.39 to 2.49 Å and 2 Zn at 2.40 to 2.73 Å.", "Much of the conduction-band bottom lies on La, whose 4f levels r²SCAN misplaces, so the defect's levels are less sure than usual.", "The level (+1/−1) lies so near the conduction-band bottom that the charge −1 may not be stable.", "Another form of this crystal is 3 meV per atom lower, so this one may be unstable to a distortion that this supercell can't hold.", "The remaining notes are on the crystal's structure and ground state.", "In r²SCAN, a gap as narrow as this crystal's is often half the real one, or less."]}, "run_times": {"this_property": ["Our DFT code, r²SCAN single point (28 atoms, 20 k-points): 16 s on 4 vCPUs (Intel Xeon 6975P-C).", "Our DFT code, HSE06 single point with band energies (28 atoms, 24 k-points, bands at 1 k-point): 7.1 min on 32 vCPUs (Intel Xeon).", "Our DFT code, r²SCAN single point with band energies (28 atoms, 32 k-points, bands at 4 k-points): 42 s on 4 vCPUs (Intel Xeon).", "Our DFT code, r²SCAN DFPT permittivity and Born charges with their ground state (28 atoms, 12 k-points): 12 min on 16 vCPUs (Intel Xeon).", "Our DFT code, r²SCAN DFPT Γ-point phonons with their ground state (28 atoms, 12 k-points): 39 min on 16 vCPUs (Intel Xeon).", "pydefect, finite-size charge corrections, 17 runs: 2 to 3 s each on 4 vCPUs, summing to 36 s.", "Our DFT code, HSE06 single point of the perfect supercell for the step to the valence-band top (84 atoms, 1 k-point): 63 s on 16 vCPUs (Intel Xeon).", "Our DFT code, HSE06 single point with band edges for the step to the valence-band top (28 atoms, 36 k-points): 67 s on 16 vCPUs (Intel Xeon).", "Its runs, timed or not, include those on the perfect crystal, and the semilocal search for the defect's structures."]}}